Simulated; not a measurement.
{"material": "amorphous SiO₂/largely crystalline HfO₂ with an oxide layer of 50% B and 50% Ba, at 10.9×10¹⁴ cations/cm²", "family": "thinner and thicker dipole layers between amorphous silica and largely crystalline hafnia", "design": {"dopant": "B", "codopant": "Ba", "share": 50, "cations": 12}, "added_cations_1e14_per_cm2": {"B": 5.44, "Ba": 5.44}, "method": "Learned potentials made this structure. NEP89 quenched the two films, and PET-MAD relaxed them, and then, with every mass set to 25 u, melted the middle of the stack at 5000 K, held it at 3200 K for 4.5 ps, cooled it to 1400 K in 9 ps and then to 100 K, and relaxed it. r²SCAN at 500 eV (PAW, Γ point, dipole correction) then relaxed it for up to 12 steps, towards 0.12 eV/Å. Atoms tagged 0 stayed where the potentials put them, and those tagged 2 moved as one body. The undoped stacks' and crystalline oxides' values were calculated beforehand in the DFT code, with the same PAW files. A threshold shift is the vacuum step of a blank, which is the same stack with a layer of HfO₂, less this stack's. The blank's layer has as many cations as this one. What HSE06 adds to the blank is taken from a blank with eight. No cell was tested for whether bonds still join the silica to the hafnia.", "check_against_measurements": "At this dose the method failed its check. With La, Al and Y, mean shifts from the blank were 0.37 V off, where predicting no shift gives 0.29, though the three came out in the measured order. From the stack with no layer, which wasn't the check's zero, they were 0.20 V off. The measured values were interpolated or scaled from other doses, and the other elements and quantities are unchecked at this one. No measured shift was compared for B. No measured shift was compared for Ba.", "limits": "There is no silicon channel, gate metal or fixed charge, and the layer was put at the interface by hand. The potentials have no explicit long-range electrostatics. PET-MAD's energies favour large dipoles more than r²SCAN's do, so it probably exaggerates differences between layers. The slab's free faces can set its gap. The melt's height is fixed by an assumed volume for each oxide, which the added thickness mostly repeats.", "note": "This is one small glass. Its step scatters from glass to glass by 0.6 to 1.2 V, depending on the layer, so only the mean of many is a prediction. A state's shares are as the DFT code divides it among the atoms, and another division would give other shares.", "zero_of_the_shifts": "The blank only adds HfO₂ to HfO₂, which should shift nothing, yet its vacuum step lies 0.41 ± 0.05 V from that of the stack with no layer, for an unknown cause. So the zero of these shifts is unsure by about that much, and those from the blank were mostly more negative than the measured ones.", "threshold_shift_of_all_cells_V": {"mean": -1.171, "standard_error": 0.091, "cells": 126, "mean_from_the_stack_with_no_layer": -0.758}, "r2SCAN": {"vacuum_step_hafnia_less_silica_eV": -0.384, "slab_gap_eV": 4.018, "highest_filled_state_shares": {"O": 0.94, "Si": 0.02, "Hf": 0.0, "Ba": 0.04, "B": 0.0}, "lowest_empty_state_shares": {"O": 0.39, "Si": 0.0, "Hf": 0.61, "Ba": 0.0, "B": 0.0}, "threshold_shift_V": -1.445, "largest_force_left_eV_per_angstrom": 0.109, "dopants": {"B": {"effective_coordination_number": 3.08, "oxygen_bond_angstrom": 1.388, "share_of_its_oxygens_on_Si": 0.32, "share_of_its_oxygens_on_Hf": 0.58}, "Ba": {"effective_coordination_number": 5.88, "oxygen_bond_angstrom": 2.751, "share_of_its_oxygens_on_Si": 0.61, "share_of_its_oxygens_on_Hf": 0.32}}, "Si_O_Si_bridges": 42, "oxygens_on_one_Si": 12, "O_O_bonds": 0}, "structure_from_the_learned_potentials": {"cell_angstrom": [10.5, 10.5, 31.0], "elements": "O Si O O O O Si O O O Si O O O Si O O Si O Si O Si O O O Si O Si Si O Si Si O O O O Si O O O O O Si O O O O O Si Si Si Si O O O O O O O O Si O O Si Si Si O O Si O Si O O Hf O Hf Hf Hf Hf O Hf O Hf Hf O O Hf O Hf O Hf O Hf O O Hf O O O Hf O Hf O O O O O O O O O O Hf O O O O O O O O O O O Hf Hf Hf O Hf O O Hf O O O O Hf O Hf O Hf O O O O Ba O Ba B O Ba O O O B B Ba O O O O B O O Ba B O Ba O O B", "tags": "010100001001101001000101011101000010001111011110110101011011111010010011112211221221121212112222111112212221122121222111122212211112121112222121111111111111111111111111111", "positions_angstrom": [[2.121, 7.28, 5.481], [6.428, 8.607, 10.191], [10.264, 1.556, 8.216], [7.273, 4.552, 10.215], [2.691, 8.242, 7.971], [8.355, 8.876, 7.036], [4.831, 10.38, 6.365], [0.05, 10.174, 6.256], [7.03, 0.322, 12.936], [6.27, 8.581, 8.604], [0.687, 0.964, 6.993], [1.567, 10.098, 13.851], [1.504, 2.533, 10.101], [10.127, 7.461, 5.852], [1.784, 7.679, 11.539], [0.096, 8.623, 8.268], [5.405, 4.219, 6.631], [6.002, 5.596, 10.309], [1.073, 3.748, 7.821], [0.381, 2.865, 8.976], [3.674, 9.359, 5.787], [8.769, 4.42, 10.916], [3.021, 3.514, 5.958], [10.046, 8.859, 14.724], [0.8, 4.905, 5.497], [7.151, 3.991, 13.31], [7.113, 5.65, 13.161], [2.64, 0.849, 13.593], [0.868, 6.426, 6.065], [8.366, 3.493, 12.237], [1.425, 3.586, 6.246], [3.498, 0.993, 8.588], [4.831, 1.484, 5.891], [4.603, 10.494, 7.957], [7.619, 9.629, 10.662], [6.742, 6.724, 6.874], [9.913, 8.779, 6.806], [4.023, 2.496, 8.19], [3.601, 0.745, 10.163], [2.79, 6.878, 12.466], [9.588, 10.244, 12.524], [9.132, 5.904, 11.552], [6.857, 8.356, 7.118], [4.939, 5.24, 11.409], [2.426, 9.108, 11.065], [9.668, 3.686, 9.784], [6.638, 7.068, 10.615], [1.055, 6.288, 7.684], [3.149, 6.177, 13.934], [8.359, 6.645, 12.795], [1.317, 7.613, 8.574], [0.211, 9.387, 13.333], [0.813, 2.128, 5.843], [0.476, 8.092, 12.394], [2.126, 0.716, 7.735], [1.73, 1.838, 12.687], [1.857, 5.888, 14.868], [6.137, 9.443, 6.122], [5.73, 3.405, 12.773], [1.382, 7.076, 10.091], [3.724, 9.991, 11.218], [0.998, 4.258, 12.089], [4.094, 7.148, 14.828], [5.452, 5.758, 7.244], [8.029, 9.786, 12.284], [3.242, 7.932, 6.453], [4.287, 6.706, 6.638], [5.088, 9.227, 10.858], [4.372, 2.923, 6.647], [5.309, 5.519, 8.851], [1.954, 3.099, 11.624], [7.92, 8.198, 12.728], [7.604, 0.116, 17.46], [8.077, 5.746, 20.157], [2.567, 3.418, 23.498], [4.318, 4.832, 23.984], [7.803, 1.236, 19.154], [9.668, 3.255, 21.442], [4.317, 10.08, 23.997], [6.072, 5.944, 23.703], [6.02, 9.005, 21.313], [9.566, 3.414, 23.502], [0.817, 4.83, 23.984], [2.711, 8.754, 21.34], [8.734, 6.612, 18.272], [2.567, 0.692, 23.701], [9.328, 8.66, 21.342], [4.316, 8.706, 25.469], [0.501, 0.592, 19.859], [7.814, 3.457, 25.456], [4.299, 0.475, 19.401], [4.552, 1.037, 17.626], [9.568, 2.164, 25.085], [2.567, 8.666, 23.514], [4.314, 3.46, 25.454], [0.818, 10.078, 23.997], [9.675, 4.391, 19.766], [7.434, 7.586, 20.724], [9.301, 9.62, 19.531], [0.863, 5.61, 19.988], [4.264, 9.99, 21.846], [7.819, 4.83, 23.987], [0.817, 6.264, 25.514], [7.799, 9.792, 21.966], [4.318, 1.021, 25.514], [6.065, 3.42, 23.5], [6.065, 8.668, 23.514], [0.871, 4.556, 21.826], [8.089, 4.618, 21.802], [0.818, 1.02, 25.515], [0.82, 3.459, 25.454], [4.28, 6.901, 18.288], [2.568, 7.411, 25.093], [4.125, 4.698, 21.822], [7.823, 6.264, 25.517], [9.567, 0.687, 23.706], [6.07, 0.692, 23.703], [9.906, 6.832, 20.777], [0.427, 2.771, 16.57], [6.36, 7.982, 17.84], [0.701, 9.595, 21.674], [9.569, 5.942, 23.699], [9.566, 8.664, 23.512], [4.318, 6.265, 25.513], [4.166, 5.927, 20.234], [7.816, 10.078, 23.999], [6.068, 2.168, 25.084], [9.025, 1.522, 20.755], [2.708, 3.274, 21.373], [7.035, 3.03, 18.912], [0.984, 2.078, 21.115], [2.568, 2.169, 25.083], [2.37, 10.042, 19.787], [2.566, 5.944, 23.698], [6.282, 0.288, 20.092], [9.756, 1.509, 18.328], [8.225, 8.775, 17.697], [7.818, 1.019, 25.519], [9.569, 7.41, 25.093], [0.818, 8.706, 25.469], [6.069, 7.413, 25.094], [2.269, 7.03, 20.417], [7.813, 8.704, 25.47], [4.552, 7.445, 21.446], [9.215, 6.669, 14.214], [6.064, 1.265, 15.431], [4.832, 8.897, 19.407], [6.129, 6.054, 15.881], [5.16, 7.935, 18.476], [1.508, 1.495, 18.305], [2.252, 7.91, 16.515], [7.477, 3.582, 14.796], [6.129, 5.152, 19.558], [3.588, 3.317, 11.634], [6.147, 4.039, 18.609], [10.042, 6.925, 17.875], [6.11, 1.775, 10.932], [2.609, 4.53, 19.693], [5.413, 4.098, 17.507], [10.202, 8.179, 17.363], [3.947, 4.793, 13.573], [9.099, 7.89, 14.923], [3.859, 0.197, 12.651], [3.34, 1.423, 14.882], [3.057, 3.091, 16.908], [4.458, 4.246, 12.346], [3.873, 2.068, 20.456], [0.021, 4.12, 14.403], [0.63, 6.12, 18.036], [8.067, 8.092, 15.767], [0.364, 1.99, 17.632]]}, "structure_after_r2SCAN": {"cell_angstrom": [10.5, 10.5, 31.0], "elements": "O Si O O O O Si O O O Si O O O Si O O Si O Si O Si O O O Si O Si Si O Si Si O O O O Si O O O O O Si O O O O O Si Si Si Si O O O O O O O O Si O O Si Si Si O O Si O Si O O Hf O Hf Hf Hf Hf O Hf O Hf Hf O O Hf O Hf O Hf O Hf O O Hf O O O Hf O Hf O O O O O O O O O O Hf O O O O O O O O O O O Hf Hf Hf O Hf O O Hf O O O O Hf O Hf O Hf O O O O Ba O Ba B O Ba O O O B B Ba O O O O B O O Ba B O Ba O O B", "tags": "010100001001101001000101011101000010001111011110110101011011111010010011112211221221121212112222111112212221122121222111122212211112121112222121111111111111111111111111111", "positions_angstrom": [[2.121, 7.28, 5.481], [6.449, 8.546, 10.19], [10.264, 1.556, 8.216], [7.272, 4.498, 10.158], [2.691, 8.242, 7.971], [8.355, 8.876, 7.036], [4.831, 10.38, 6.365], [0.05, 10.174, 6.256], [7.024, 0.183, 12.924], [6.27, 8.581, 8.604], [0.687, 0.964, 6.993], [1.57, 10.005, 13.861], [1.519, 2.492, 10.066], [10.127, 7.461, 5.852], [1.794, 7.583, 11.524], [0.096, 8.623, 8.268], [5.405, 4.219, 6.631], [6.0, 5.53, 10.303], [1.073, 3.748, 7.821], [0.381, 2.865, 8.976], [3.674, 9.359, 5.787], [8.755, 4.358, 10.865], [3.021, 3.514, 5.958], [10.066, 8.677, 14.74], [0.8, 4.905, 5.497], [7.204, 3.852, 13.262], [7.164, 5.512, 13.126], [2.632, 0.75, 13.557], [0.868, 6.426, 6.065], [8.38, 3.378, 12.148], [1.425, 3.586, 6.246], [3.498, 0.993, 8.588], [4.831, 1.484, 5.891], [4.603, 10.494, 7.957], [7.681, 9.508, 10.67], [6.742, 6.724, 6.874], [9.913, 8.779, 6.806], [4.023, 2.496, 8.19], [3.588, 0.688, 10.154], [2.78, 6.718, 12.408], [9.588, 10.143, 12.588], [9.137, 5.827, 11.481], [6.857, 8.356, 7.118], [4.954, 5.118, 11.39], [2.477, 8.991, 11.042], [9.669, 3.67, 9.734], [6.613, 7.007, 10.616], [1.055, 6.288, 7.684], [3.116, 6.04, 13.892], [8.41, 6.513, 12.774], [1.317, 7.613, 8.574], [0.22, 9.271, 13.371], [0.813, 2.128, 5.843], [0.503, 8.02, 12.384], [2.126, 0.716, 7.735], [1.725, 1.701, 12.606], [1.818, 5.721, 14.794], [6.137, 9.443, 6.122], [5.764, 3.29, 12.754], [1.359, 7.029, 10.069], [3.735, 9.923, 11.194], [1.028, 4.157, 12.088], [4.029, 7.037, 14.783], [5.452, 5.758, 7.244], [8.05, 9.652, 12.305], [3.242, 7.932, 6.453], [4.287, 6.706, 6.638], [5.132, 9.216, 10.843], [4.372, 2.923, 6.647], [5.309, 5.519, 8.851], [1.976, 3.002, 11.605], [7.958, 8.062, 12.731], [7.576, -0.355, 17.314], [7.996, 5.193, 19.924], [2.499, 2.862, 23.29], [4.25, 4.276, 23.775], [7.735, 0.725, 19.018], [9.595, 2.726, 21.23], [4.249, 9.523, 23.789], [6.004, 5.388, 23.495], [5.961, 8.428, 21.135], [9.498, 2.858, 23.294], [0.749, 4.274, 23.775], [2.652, 8.203, 21.145], [8.635, 6.058, 18.042], [2.499, 0.136, 23.493], [9.263, 8.113, 21.158], [4.248, 8.15, 25.261], [0.429, 0.012, 19.63], [7.745, 2.901, 25.248], [4.257, -0.092, 19.253], [4.47, 0.433, 17.47], [9.5, 1.608, 24.877], [2.498, 8.11, 23.305], [4.246, 2.904, 25.246], [0.75, 9.522, 23.789], [9.595, 3.864, 19.555], [7.372, 7.051, 20.484], [9.256, 9.11, 19.355], [0.775, 5.09, 19.775], [4.204, 9.446, 21.64], [7.751, 4.274, 23.779], [0.749, 5.708, 25.306], [7.73, 9.229, 21.767], [4.25, 0.465, 25.306], [5.996, 2.864, 23.291], [5.997, 8.111, 23.306], [0.806, 4.022, 21.614], [8.015, 4.096, 21.586], [0.75, 0.464, 25.307], [0.752, 2.902, 25.246], [4.237, 6.338, 18.074], [2.5, 6.855, 24.885], [4.061, 4.145, 21.607], [7.755, 5.708, 25.309], [9.499, 0.131, 23.498], [6.001, 0.136, 23.495], [9.83, 6.298, 20.559], [0.333, 2.191, 16.366], [6.276, 7.523, 17.7], [0.63, 9.055, 21.475], [9.501, 5.386, 23.491], [9.497, 8.108, 23.304], [4.249, 5.709, 25.305], [4.086, 5.401, 20.043], [7.748, 9.522, 23.791], [6.0, 1.612, 24.876], [8.914, 0.989, 20.641], [2.624, 2.758, 21.165], [6.936, 2.492, 18.732], [0.918, 1.586, 20.77], [2.5, 1.612, 24.875], [2.317, 9.515, 19.624], [2.498, 5.388, 23.49], [6.223, -0.305, 19.906], [9.652, 1.11, 18.229], [8.146, 8.297, 17.571], [7.75, 0.463, 25.311], [9.501, 6.854, 24.885], [0.75, 8.149, 25.261], [6.001, 6.857, 24.886], [2.204, 6.501, 20.192], [7.745, 8.148, 25.262], [4.477, 6.876, 21.294], [9.346, 6.478, 14.121], [6.056, 1.077, 15.391], [4.68, 8.313, 19.26], [5.97, 5.689, 15.762], [5.071, 7.398, 18.308], [1.299, 0.546, 17.848], [2.191, 7.702, 16.498], [7.566, 3.415, 14.726], [6.041, 4.616, 19.313], [3.613, 3.189, 11.635], [6.07, 3.502, 18.379], [9.945, 6.375, 17.67], [6.144, 1.641, 10.934], [2.529, 4.012, 19.491], [5.375, 3.53, 17.248], [10.122, 7.647, 17.214], [3.99, 4.686, 13.558], [9.153, 7.655, 14.875], [3.861, 0.096, 12.639], [3.339, 1.376, 14.812], [2.926, 2.534, 17.042], [4.485, 4.126, 12.336], [3.742, 1.583, 20.139], [0.05, 3.875, 14.416], [0.534, 5.567, 17.827], [8.039, 7.77, 15.625], [0.218, 1.322, 17.351]]}, "run_times": ["melt and quench of 2 cells with the learned potential PET-MAD, 64 runs (171 atoms): 2,115 to 7,243 s each on 4 vCPUs (AMD EPYC, Intel Xeon).", "r²SCAN relaxation, 126 runs (171 atoms): 145 to 894 s each on 16 vCPUs (AMD EPYC, Intel Xeon).", "HSE06 single point, 4 runs (171 atoms): 556 to 896 s each on 16 vCPUs (AMD EPYC, Intel Xeon)."]}